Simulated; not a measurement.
{"formula": "Nb5Ru6Zn", "space_group": "Cmmm", "property": "Mössbauer parameters", "of": {"nucleus": "99Ru"}, "method": {"name": "r²SCAN", "program": "dft", "known_error": "In our tests its isomer shifts missed 11 measured ones by 0.06 mm/s on average, of a range of 1.9."}, "notes": ["The parameters are for atoms at rest. Velocities are for the γ ray of 89.4 keV. The coupling is eQVzz, for the excited level's tabulated quadrupole moment Q of +231 mb (Stone, IAEA, INDC(NDS)-0833, 2021). A site's number counts its element's sites in the structure's order.", "The isomer shift is against Ru metal, from the density at the nucleus by a straight line that is fitted to the measured shifts of 11 sites. Four of those are complex ions, which we calculated in salts of our own choice. We haven't compared this nucleus's calculated couplings with measured ones.", "Where the asymmetry is near 1, the signs and Vzz's axis say little."], "structure": {"cell": {"a": 4.37, "b": 13.122, "c": 6.415}, "sites": [["Nb", "2a", 0, 0, 0], ["Nb", "4i", 0, 0.3323, 0], ["Nb", "4j", 0, 0.3403, 0.5], ["Ru", "4l", 0, 0.5, 0.2537], ["Ru", "8n", 0, 0.1682, 0.2608], ["Zn", "2d", 0, 0, 0.5]], "relaxed_in": "r²SCAN", "starting_structure": "a calculated one from the Alexandria database"}, "values": {"sites": {"Ru1": {"isomer_shift_mm_per_s": -0.11, "quadrupole_coupling_mm_per_s": -0.27, "Vzz_1e21_V_per_m2": -3.44, "asymmetry": 0.85, "Vzz_axis": "along a"}, "Ru2": {"isomer_shift_mm_per_s": -0.04, "quadrupole_coupling_mm_per_s": 0.18, "Vzz_1e21_V_per_m2": 2.26, "asymmetry": 0.79, "Vzz_axis": "at 57° to its shortest bond (to Nb)"}}, "mean_isomer_shift_mm_per_s": -0.07}, "ground_state": {"method": "r²SCAN", "program": "dft", "energy_above_hull_meV_per_atom": 34, "magnetic_order": "none"}, "notes_on_the_results": {"notes": ["By Löwdin's projections, Ru1's d orbitals hold 7.41 electrons, and dxy + dx²−y² − (dxz + dyz)/2 − dz² is −0.08, with z along the axis of Vzz; Ru2's d orbitals hold 7.35 electrons, and dxy + dx²−y² − (dxz + dyz)/2 − dz² is +0.01, with z along the axis of Vzz. These counts move charge from anions to cations, so they compare only between sites with like neighbours, and to about 0.03 electron. A positive imbalance makes Vzz more positive, but uneven p orbitals, which aren't counted, often outweigh it."]}, "run_times": {"this_property": ["r²SCAN single point with electric field gradients (12 atoms, 1,050 k-points): 22 s on 16 vCPUs (AMD EPYC).", "r²SCAN single point with electric field gradients (12 atoms, 480 k-points): 44 s on 4 vCPUs (AMD EPYC).", "r²SCAN single point (12 atoms, 480 k-points): 57 s on 4 vCPUs (AMD EPYC).", "Together these used 13 vCPU-minutes."]}}